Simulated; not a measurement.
{"material": "amorphous Y₀.₈Zr₀.₂O₁.₁₆N₀.₂₉ on 4H-SiC", "family": "amorphous insulators on GaN and silicon carbide", "design": {"channel": "4H-SiC", "host": "Y", "guest": "Zr", "share": 0.2, "nitrogen": 0.2}, "what": "one periodic stack of amorphous Y₀.₈Zr₀.₂O₁.₁₆N₀.₂₉ and 4H-SiC(0001), with two interfaces", "formula": "Y32Zr8C120H24N14O55Si120", "method": "Quenched from the melt with the learned potential PET-MAD, and partly relaxed in r²SCAN with the channel's inner planes held. The barriers use this stack's line-up, HSE06 edges for the channel, and dielectric-dependent PBE0 edges for the vibrating glass. The channel is two mirrored halves, whose backs are capped with hydrogen and face each other across a gap.", "check_against_measurements": {"summary": "Barriers for holes were compared with 18 photoemission values from three groups, mostly of simple oxides on GaN. A change of insulator within one group's values was 0.63 eV off, against 1.03 eV for predicting no change, but among the metal oxides alone it was hardly better than predicting no change. Barriers for electrons failed the same check (1.6 eV off, no better than no change), and oxynitrides, the interface's own dipole and the other properties are unchecked.", "properties": {"barrier for holes": {"bar": "missed, with an error in a change of 0.63 eV, where 0.5 was allowed and predicting no change gives 1.03", "least_change_taken_as_resolved": "0.65 eV"}}, "failed": {"barrier for electrons": "an error in a change of 1.63 eV, against a bar of 0.50 and 1.60 for predicting no change"}}, "known_limit": "Against 12 measured cases on GaN and SiC, ten of this method's conduction edges were within about 0.8 eV, as often high as low. MgO's was about 3 eV too low, and that of an oxide of Al and Ti 1.5 eV too high. So a change in the barrier for electrons between insulators was no better than predicting none.", "caveats": ["By our own rule, a cell is partly crystallised if its cations' strongest Bragg peak is over half a perfect crystal's. Glassy ones have 0.15 to 0.4 of it, and some lie between.", "The hybrid's gaps of these glasses can miss those of real films by about 2 eV either way. Silica's is 9.9 eV against a measured 8.9 (Afanas'ev and Stesmans, 2000), and MgO's barriers on GaN are 2.3 eV for holes and 0.1 for electrons, against a measured 1.2 and 2.8 (Supardan and colleagues, 2019)."], "quench_ps": 13.8, "partly_crystallised": false, "strongest_bragg_peak_of_the_cations": 0.254, "barriers_ev": {"electrons": -0.148, "holes": 1.003}, "r2scan_gap_at_one_k_point_ev": 1.276, "largest_force_left_ev_angstrom": 0.052, "structure_from_learned_potential": {"lattice_angstrom": [[9.228, 5.328, 0.0], [-9.228, 5.328, 0.0], [0.0, 0.0, 47.174]], "sites_fractional": [["Si", 0.0038, 0.5085, 0.5817], ["Si", 0.1695, 0.841, 0.5815], ["Si", 0.9976, 0.0062, 0.5809], ["Si", 0.1626, 0.3375, 0.5811], ["Si", 0.3335, 0.6741, 0.5809], ["Si", 0.3318, 0.1734, 0.5797], ["Si", 0.4969, 0.5036, 0.5816], ["Si", 0.6673, 0.8396, 0.5798], ["Si", 0.503, 0.0058, 0.5812], ["Si", 0.6673, 0.3381, 0.5817], ["Si", 0.8313, 0.6699, 0.5834], ["Si", 0.8335, 0.1754, 0.5799], ["C", 0.1675, 0.6739, 0.5679], ["C", 0.3344, 0.0055, 0.5678], ["C", 0.1641, 0.171, 0.5673], ["C", 0.3322, 0.5045, 0.5682], ["C", 0.5003, 0.8381, 0.5672], ["C", 0.5015, 0.3397, 0.568], ["C", 0.6657, 0.6694, 0.5685], ["C", 0.8333, 0.0067, 0.5671], ["C", 0.6664, 0.1729, 0.5673], ["C", 0.8344, 0.5053, 0.5688], ["C", 0.9992, 0.8372, 0.569], ["C", 0.0001, 0.3411, 0.5673], ["Si", 0.1666, 0.6679, 0.5277], ["Si", 0.3333, 0.0005, 0.5277], ["Si", 0.1658, 0.1671, 0.5275], ["Si", 0.3333, 0.5007, 0.5279], ["Si", 0.4999, 0.834, 0.5275], ["Si", 0.5007, 0.3347, 0.5277], ["Si", 0.6665, 0.6666, 0.528], ["Si", 0.8335, 0.0012, 0.5273], ["Si", 0.6664, 0.1679, 0.5275], ["Si", 0.8335, 0.5009, 0.5282], ["Si", 0.9997, 0.8336, 0.5282], ["Si", 0.0001, 0.3349, 0.5275], ["C", 0.1667, 0.5, 0.5143], ["C", 0.3333, 0.8333, 0.5143], ["C", 0.1667, 1.0, 0.5143], ["C", 0.3333, 0.3333, 0.5143], ["C", 0.5, 0.6667, 0.5143], ["C", 0.5, 0.1667, 0.5143], ["C", 0.6667, 0.5, 0.5143], ["C", 0.8333, 0.8333, 0.5143], ["C", 0.6667, 1.0, 0.5143], ["C", 0.8333, 0.3333, 0.5143], ["C", 0.0, 0.6667, 0.5143], ["C", 0.0, 0.1667, 0.5143], ["Si", 0.1667, 0.5, 0.4742], ["Si", 0.3333, 0.8333, 0.4742], ["Si", 0.1667, 1.0, 0.4742], ["Si", 0.3333, 0.3333, 0.4742], ["Si", 0.5, 0.6667, 0.4742], ["Si", 0.5, 0.1667, 0.4742], ["Si", 0.6667, 0.5, 0.4742], ["Si", 0.8333, 0.8333, 0.4742], ["Si", 0.6667, 1.0, 0.4742], ["Si", 0.8333, 0.3333, 0.4742], ["Si", 0.0, 0.6667, 0.4742], ["Si", 0.0, 0.1667, 0.4742], ["C", 0.1667, 0.6667, 0.4608], ["C", 0.3333, 0.0, 0.4608], ["C", 0.1667, 0.1667, 0.4608], ["C", 0.3333, 0.5, 0.4608], ["C", 0.5, 0.8333, 0.4608], ["C", 0.5, 0.3333, 0.4608], ["C", 0.6667, 0.6667, 0.4608], ["C", 0.8333, 0.0, 0.4608], ["C", 0.6667, 0.1667, 0.4608], ["C", 0.8333, 0.5, 0.4608], ["C", 0.0, 0.8333, 0.4608], ["C", 0.0, 0.3333, 0.4608], ["Si", 0.1667, 0.6667, 0.4208], ["Si", 0.3333, 0.0, 0.4208], ["Si", 0.1667, 0.1667, 0.4208], ["Si", 0.3333, 0.5, 0.4208], ["Si", 0.5, 0.8333, 0.4208], ["Si", 0.5, 0.3333, 0.4208], ["Si", 0.6667, 0.6667, 0.4208], ["Si", 0.8333, 0.0, 0.4208], ["Si", 0.6667, 0.1667, 0.4208], ["Si", 0.8333, 0.5, 0.4208], ["Si", 0.0, 0.8333, 0.4208], ["Si", 0.0, 0.3333, 0.4208], ["C", 1.0, 0.5, 0.4076], ["C", 0.1667, 0.8333, 0.4076], ["C", 0.0, 0.0, 0.4076], ["C", 0.1667, 0.3333, 0.4076], ["C", 0.3333, 0.6667, 0.4076], ["C", 0.3333, 0.1667, 0.4076], ["C", 0.5, 0.5, 0.4076], ["C", 0.6667, 0.8333, 0.4076], ["C", 0.5, 1.0, 0.4076], ["C", 0.6667, 0.3333, 0.4076], ["C", 0.8333, 0.6667, 0.4076], ["C", 0.8333, 0.1667, 0.4076], ["Si", 1.0, 0.5, 0.3674], ["Si", 0.1667, 0.8333, 0.3674], ["Si", 0.0, 0.0, 0.3674], ["Si", 0.1667, 0.3333, 0.3674], ["Si", 0.3333, 0.6667, 0.3674], ["Si", 0.3333, 0.1667, 0.3674], ["Si", 0.5, 0.5, 0.3674], ["Si", 0.6667, 0.8333, 0.3674], ["Si", 0.5, 1.0, 0.3674], ["Si", 0.6667, 0.3333, 0.3674], ["Si", 0.8333, 0.6667, 0.3674], ["Si", 0.8333, 0.1667, 0.3674], ["C", 0.1667, 0.6667, 0.354], ["C", 0.3333, 0.0, 0.354], ["C", 0.1667, 0.1667, 0.354], ["C", 0.3333, 0.5, 0.354], ["C", 0.5, 0.8333, 0.354], ["C", 0.5, 0.3333, 0.354], ["C", 0.6667, 0.6667, 0.354], ["C", 0.8333, 0.0, 0.354], ["C", 0.6667, 0.1667, 0.354], ["C", 0.8333, 0.5, 0.354], ["C", 0.0, 0.8333, 0.354], ["C", 0.0, 0.3333, 0.354], ["H", 0.1667, 0.6667, 0.3314], ["H", 0.3333, 0.0, 0.3314], ["H", 0.1667, 0.1667, 0.3314], ["H", 0.3333, 0.5, 0.3314], ["H", 0.5, 0.8333, 0.3314], ["H", 0.5, 0.3333, 0.3314], ["H", 0.6667, 0.6667, 0.3314], ["H", 0.8333, 0.0, 0.3314], ["H", 0.6667, 0.1667, 0.3314], ["H", 0.8333, 0.5, 0.3314], ["H", 0.0, 0.8333, 0.3314], ["H", 0.0, 0.3333, 0.3314], ["Si", 0.9959, 0.4972, 0.9998], ["Si", 0.1686, 0.8363, 0.0001], ["Si", 0.0031, 0.0038, 0.004], ["Si", 0.1615, 0.3333, 0.9981], ["Si", 0.336, 0.6703, 0.9956], ["Si", 0.3335, 0.1704, 0.0018], ["Si", 0.5017, 0.5026, 0.9989], ["Si", 0.6705, 0.8337, 0.9991], ["Si", 0.5038, 0.001, 0.9988], ["Si", 0.6659, 0.329, 0.9998], ["Si", 0.8382, 0.6741, 0.0002], ["Si", 0.8321, 0.1616, 0.9994], ["C", 0.1666, 0.6667, 0.0118], ["C", 0.3355, 0.0019, 0.0131], ["C", 0.1681, 0.1709, 0.0144], ["C", 0.3336, 0.5019, 0.0114], ["C", 0.5022, 0.8336, 0.012], ["C", 0.5016, 0.3361, 0.0133], ["C", 0.6679, 0.667, 0.0131], ["C", 0.8334, 0.9985, 0.0142], ["C", 0.6678, 0.1653, 0.0134], ["C", 0.832, 0.5019, 0.0129], ["C", 0.0036, 0.8358, 0.0143], ["C", 0.9965, 0.3322, 0.0133], ["Si", 0.1672, 0.6664, 0.0525], ["Si", 0.334, 0.0, 0.0532], ["Si", 0.1668, 0.1677, 0.054], ["Si", 0.3334, 0.5009, 0.0521], ["Si", 0.5001, 0.8329, 0.0524], ["Si", 0.5005, 0.3344, 0.0533], ["Si", 0.6662, 0.6663, 0.0531], ["Si", 0.8331, 0.9998, 0.0539], ["Si", 0.6669, 0.1663, 0.0531], ["Si", 0.833, 0.5001, 0.0531], ["Si", 0.0006, 0.8336, 0.0541], ["Si", 0.9994, 0.3333, 0.053], ["C", 0.1667, 0.5, 0.0666], ["C", 0.3333, 0.8333, 0.0666], ["C", 0.1667, 1.0, 0.0666], ["C", 0.3333, 0.3333, 0.0666], ["C", 0.5, 0.6667, 0.0666], ["C", 0.5, 0.1667, 0.0666], ["C", 0.6667, 0.5, 0.0666], ["C", 0.8333, 0.8333, 0.0666], ["C", 0.6667, 1.0, 0.0666], ["C", 0.8333, 0.3333, 0.0666], ["C", 0.0, 0.6667, 0.0666], ["C", 0.0, 0.1667, 0.0666], ["Si", 0.1667, 0.5, 0.1067], ["Si", 0.3333, 0.8333, 0.1067], ["Si", 0.1667, 1.0, 0.1067], ["Si", 0.3333, 0.3333, 0.1067], ["Si", 0.5, 0.6667, 0.1067], ["Si", 0.5, 0.1667, 0.1067], ["Si", 0.6667, 0.5, 0.1067], ["Si", 0.8333, 0.8333, 0.1067], ["Si", 0.6667, 1.0, 0.1067], ["Si", 0.8333, 0.3333, 0.1067], ["Si", 0.0, 0.6667, 0.1067], ["Si", 0.0, 0.1667, 0.1067], ["C", 0.1667, 0.6667, 0.1201], ["C", 0.3333, 0.0, 0.1201], ["C", 0.1667, 0.1667, 0.1201], ["C", 0.3333, 0.5, 0.1201], ["C", 0.5, 0.8333, 0.1201], ["C", 0.5, 0.3333, 0.1201], ["C", 0.6667, 0.6667, 0.1201], ["C", 0.8333, 0.0, 0.1201], ["C", 0.6667, 0.1667, 0.1201], ["C", 0.8333, 0.5, 0.1201], ["C", 0.0, 0.8333, 0.1201], ["C", 0.0, 0.3333, 0.1201], ["Si", 0.1667, 0.6667, 0.1601], ["Si", 0.3333, 0.0, 0.1601], ["Si", 0.1667, 0.1667, 0.1601], ["Si", 0.3333, 0.5, 0.1601], ["Si", 0.5, 0.8333, 0.1601], ["Si", 0.5, 0.3333, 0.1601], ["Si", 0.6667, 0.6667, 0.1601], ["Si", 0.8333, 0.0, 0.1601], ["Si", 0.6667, 0.1667, 0.1601], ["Si", 0.8333, 0.5, 0.1601], ["Si", 0.0, 0.8333, 0.1601], ["Si", 0.0, 0.3333, 0.1601], ["C", 1.0, 0.5, 0.1734], ["C", 0.1667, 0.8333, 0.1734], ["C", 0.0, 0.0, 0.1734], ["C", 0.1667, 0.3333, 0.1734], ["C", 0.3333, 0.6667, 0.1734], ["C", 0.3333, 0.1667, 0.1734], ["C", 0.5, 0.5, 0.1734], ["C", 0.6667, 0.8333, 0.1734], ["C", 0.5, 1.0, 0.1734], ["C", 0.6667, 0.3333, 0.1734], ["C", 0.8333, 0.6667, 0.1734], ["C", 0.8333, 0.1667, 0.1734], ["Si", 1.0, 0.5, 0.2135], ["Si", 0.1667, 0.8333, 0.2135], ["Si", 0.0, 0.0, 0.2135], ["Si", 0.1667, 0.3333, 0.2135], ["Si", 0.3333, 0.6667, 0.2135], ["Si", 0.3333, 0.1667, 0.2135], ["Si", 0.5, 0.5, 0.2135], ["Si", 0.6667, 0.8333, 0.2135], ["Si", 0.5, 1.0, 0.2135], ["Si", 0.6667, 0.3333, 0.2135], ["Si", 0.8333, 0.6667, 0.2135], ["Si", 0.8333, 0.1667, 0.2135], ["C", 0.1667, 0.6667, 0.2269], ["C", 0.3333, 0.0, 0.2269], ["C", 0.1667, 0.1667, 0.2269], ["C", 0.3333, 0.5, 0.2269], ["C", 0.5, 0.8333, 0.2269], ["C", 0.5, 0.3333, 0.2269], ["C", 0.6667, 0.6667, 0.2269], ["C", 0.8333, 0.0, 0.2269], ["C", 0.6667, 0.1667, 0.2269], ["C", 0.8333, 0.5, 0.2269], ["C", 0.0, 0.8333, 0.2269], ["C", 0.0, 0.3333, 0.2269], ["H", 0.1667, 0.6667, 0.2495], ["H", 0.3333, 0.0, 0.2495], ["H", 0.1667, 0.1667, 0.2495], ["H", 0.3333, 0.5, 0.2495], ["H", 0.5, 0.8333, 0.2495], ["H", 0.5, 0.3333, 0.2495], ["H", 0.6667, 0.6667, 0.2495], ["H", 0.8333, 0.0, 0.2495], ["H", 0.6667, 0.1667, 0.2495], ["H", 0.8333, 0.5, 0.2495], ["H", 0.0, 0.8333, 0.2495], ["H", 0.0, 0.3333, 0.2495], ["O", 0.332, 0.6819, 0.6154], ["Y", 0.3559, 0.4892, 0.7091], ["O", 0.5084, 0.0121, 0.6154], ["Y", 0.3849, 0.0615, 0.6437], ["O", 0.5444, 0.433, 0.7942], ["Y", 0.5046, 0.7063, 0.6447], ["N", 0.0794, 0.4952, 0.9036], ["O", 0.3428, 0.8705, 0.6713], ["N", 0.393, 0.5074, 0.9027], ["O", 0.6705, 0.6548, 0.8461], ["O", 0.5133, 0.0865, 0.7241], ["O", 0.0301, 0.4828, 0.6825], ["Y", 0.7291, 0.802, 0.7032], ["O", 0.2693, 0.9979, 0.8452], ["O", 0.3309, 0.1836, 0.614], ["N", 0.1424, 0.3173, 0.963], ["Y", 0.8521, 0.0869, 0.8747], ["Y", 0.1785, 0.6527, 0.6514], ["N", 0.0774, 0.1952, 0.9027], ["O", 0.6693, 0.8454, 0.6143], ["O", 0.1658, 0.8453, 0.9652], ["Zr", 0.3458, 0.6837, 0.7623], ["N", 0.2858, 0.2928, 0.8528], ["O", 0.9226, 0.9415, 0.8472], ["O", 0.8068, 0.3498, 0.7288], ["Zr", 0.8438, 0.7577, 0.8809], ["O", 0.1685, 0.0081, 0.7894], ["O", 0.7956, 0.6685, 0.7291], ["Y", 0.4161, 0.9499, 0.8218], ["O", 0.2799, 0.79, 0.7901], ["O", 0.5175, 0.7126, 0.7871], ["N", 0.8254, 0.6671, 0.6206], ["O", 0.6724, 0.3461, 0.6172], ["Zr", 0.0865, 0.0579, 0.6976], ["Y", 0.9272, 0.5896, 0.7067], ["Zr", 0.6545, 0.4996, 0.6444], ["O", 0.5003, 0.0062, 0.9645], ["O", 0.5127, 0.5066, 0.9629], ["Zr", 0.0016, 0.8436, 0.6407], ["O", 0.5084, 0.7205, 0.7287], ["Y", 0.8078, 0.0184, 0.6444], ["Zr", 0.175, 0.3864, 0.8785], ["O", 0.0355, 0.7383, 0.6722], ["O", 0.6896, 0.8315, 0.9648], ["N", 0.0502, 0.8961, 0.9034], ["O", 0.0159, 0.5175, 0.6168], ["Y", 0.0413, 0.8556, 0.8228], ["O", 0.3135, 0.5473, 0.6674], ["Y", 0.5251, 0.7094, 0.9316], ["Y", 0.71, 0.507, 0.9421], ["Y", 0.6992, 0.197, 0.7684], ["O", 0.3031, 0.7974, 0.7331], ["O", 0.6624, 0.3217, 0.9655], ["Zr", 0.1979, 0.0903, 0.8804], ["O", 0.7596, 0.4516, 0.6755], ["O", 0.7707, 0.2199, 0.8986], ["N", 0.7547, 0.861, 0.9044], ["Y", 0.3031, 0.9756, 0.7571], ["O", 0.474, 0.2897, 0.6661], ["N", 0.812, 0.0814, 0.7882], ["N", 0.3397, 0.6801, 0.9594], ["O", 0.1547, 0.3336, 0.6154], ["Y", 0.344, 0.0259, 0.942], ["O", 0.9822, 0.4892, 0.9647], ["O", 0.4937, 0.4201, 0.7304], ["O", 0.4909, 0.5002, 0.6178], ["O", 0.84, 0.7874, 0.7917], ["Y", 0.8594, 0.3533, 0.6455], ["O", 0.8331, 0.1854, 0.6144], ["Y", 0.6194, 0.5985, 0.762], ["O", 0.4803, 0.1066, 0.7884], ["O", 0.985, 0.002, 0.6159], ["Y", 0.3205, 0.2438, 0.808], ["Y", 0.1462, 0.656, 0.9385], ["O", 0.1744, 0.8497, 0.6175], ["Y", 0.5693, 0.1549, 0.8781], ["N", 0.6183, 0.8905, 0.6769], ["Y", 0.9006, 0.4549, 0.8752], ["Y", 0.9619, 0.3002, 0.9359], ["Y", 0.9164, 0.9395, 0.9385], ["Y", 0.9872, 0.0342, 0.768], ["O", 0.9064, 0.913, 0.6723], ["O", 0.9415, 0.6471, 0.8443], ["O", 0.2177, 0.4955, 0.7438], ["Y", 0.3097, 0.3308, 0.9362], ["O", 0.6091, 0.6125, 0.6732], ["O", 0.826, 0.1369, 0.9656], ["O", 0.184, 0.0569, 0.6611], ["O", 0.1401, 0.248, 0.7876], ["Zr", 0.472, 0.8969, 0.7029], ["Y", 0.7066, 0.8486, 0.8172], ["Y", 0.2766, 0.3057, 0.6463], ["O", 0.919, 0.0526, 0.7232], ["O", 0.3286, 0.1778, 0.9671], ["Y", 0.5194, 0.4568, 0.872], ["O", 0.5992, 0.993, 0.8502], ["N", 0.9852, 0.3121, 0.8529], ["Y", 0.5851, 0.3117, 0.7072], ["O", 0.6425, 0.3368, 0.8515], ["N", 0.3887, 0.1708, 0.9033], ["O", 0.1708, 0.273, 0.6935], ["O", 0.8535, 0.1927, 0.6734], ["Y", 0.9696, 0.2934, 0.71], ["O", 0.8539, 0.6963, 0.9655], ["Y", 0.7429, 0.4986, 0.8185], ["O", 0.1554, 0.0091, 0.7313], ["O", 0.8323, 0.3811, 0.7947], ["N", 0.7526, 0.5479, 0.8972], ["Y", 0.9837, 0.2997, 0.807]]}, "structure_after_r2scan": {"lattice_angstrom": [[9.228, 5.328, 0.0], [-9.228, 5.328, 0.0], [0.0, 0.0, 47.174]], "sites_fractional": [["Si", 0.0029, 0.5031, 0.5814], ["Si", 0.1691, 0.8356, 0.5812], ["Si", 0.9973, 0.001, 0.5811], ["Si", 0.1625, 0.3329, 0.5812], ["Si", 0.3334, 0.6691, 0.5808], ["Si", 0.3317, 0.1678, 0.5796], ["Si", 0.4965, 0.4981, 0.5813], ["Si", 0.666, 0.8347, 0.5797], ["Si", 0.5029, 0.0012, 0.5809], ["Si", 0.6675, 0.3329, 0.5813], ["Si", 0.8293, 0.664, 0.5833], ["Si", 0.8328, 0.1693, 0.5798], ["C", 0.1672, 0.6691, 0.5678], ["C", 0.334, 0.0009, 0.5677], ["C", 0.1641, 0.1667, 0.5674], ["C", 0.3319, 0.5001, 0.5682], ["C", 0.4997, 0.8339, 0.5671], ["C", 0.5011, 0.3347, 0.5679], ["C", 0.6648, 0.6651, 0.5684], ["C", 0.833, 0.0017, 0.5672], ["C", 0.6665, 0.1683, 0.5672], ["C", 0.8339, 0.5009, 0.5687], ["C", 0.9986, 0.8325, 0.5691], ["C", 0.9996, 0.336, 0.5674], ["Si", 0.1666, 0.6671, 0.5277], ["Si", 0.3333, 0.9997, 0.5276], ["Si", 0.1657, 0.1664, 0.5276], ["Si", 0.3333, 0.5, 0.5279], ["Si", 0.4998, 0.8334, 0.5275], ["Si", 0.5006, 0.3339, 0.5277], ["Si", 0.6663, 0.6658, 0.528], ["Si", 0.8334, 0.0005, 0.5274], ["Si", 0.6665, 0.1671, 0.5275], ["Si", 0.8335, 0.5002, 0.5282], ["Si", 0.9995, 0.8327, 0.5282], ["Si", 0.9999, 0.334, 0.5276], ["C", 0.1667, 0.5, 0.5143], ["C", 0.3333, 0.8333, 0.5143], ["C", 0.1667, 1.0, 0.5143], ["C", 0.3333, 0.3333, 0.5143], ["C", 0.5, 0.6667, 0.5143], ["C", 0.5, 0.1667, 0.5143], ["C", 0.6667, 0.5, 0.5143], ["C", 0.8333, 0.8333, 0.5143], ["C", 0.6667, 1.0, 0.5143], ["C", 0.8333, 0.3333, 0.5143], ["C", 0.0, 0.6667, 0.5143], ["C", 0.0, 0.1667, 0.5143], ["Si", 0.1667, 0.5, 0.4742], ["Si", 0.3333, 0.8333, 0.4742], ["Si", 0.1667, 1.0, 0.4742], ["Si", 0.3333, 0.3333, 0.4742], ["Si", 0.5, 0.6667, 0.4742], ["Si", 0.5, 0.1667, 0.4742], ["Si", 0.6667, 0.5, 0.4742], ["Si", 0.8333, 0.8333, 0.4742], ["Si", 0.6667, 1.0, 0.4742], ["Si", 0.8333, 0.3333, 0.4742], ["Si", 0.0, 0.6667, 0.4742], ["Si", 0.0, 0.1667, 0.4742], ["C", 0.1667, 0.6667, 0.4608], ["C", 0.3333, 0.0, 0.4608], ["C", 0.1667, 0.1667, 0.4608], ["C", 0.3333, 0.5, 0.4608], ["C", 0.5, 0.8333, 0.4608], ["C", 0.5, 0.3333, 0.4608], ["C", 0.6667, 0.6667, 0.4608], ["C", 0.8333, 0.0, 0.4608], ["C", 0.6667, 0.1667, 0.4608], ["C", 0.8333, 0.5, 0.4608], ["C", 0.0, 0.8333, 0.4608], ["C", 0.0, 0.3333, 0.4608], ["Si", 0.1667, 0.6667, 0.4208], ["Si", 0.3333, 0.0, 0.4208], ["Si", 0.1667, 0.1667, 0.4208], ["Si", 0.3333, 0.5, 0.4208], ["Si", 0.5, 0.8333, 0.4208], ["Si", 0.5, 0.3333, 0.4208], ["Si", 0.6667, 0.6667, 0.4208], ["Si", 0.8333, 0.0, 0.4208], ["Si", 0.6667, 0.1667, 0.4208], ["Si", 0.8333, 0.5, 0.4208], ["Si", 0.0, 0.8333, 0.4208], ["Si", 0.0, 0.3333, 0.4208], ["C", 1.0, 0.5, 0.4076], ["C", 0.1667, 0.8333, 0.4076], ["C", 0.0, 0.0, 0.4076], ["C", 0.1667, 0.3333, 0.4076], ["C", 0.3333, 0.6667, 0.4076], ["C", 0.3333, 0.1667, 0.4076], ["C", 0.5, 0.5, 0.4076], ["C", 0.6667, 0.8333, 0.4076], ["C", 0.5, 1.0, 0.4076], ["C", 0.6667, 0.3333, 0.4076], ["C", 0.8333, 0.6667, 0.4076], ["C", 0.8333, 0.1667, 0.4076], ["Si", 1.0, 0.5, 0.3674], ["Si", 0.1667, 0.8333, 0.3674], ["Si", 0.0, 0.0, 0.3674], ["Si", 0.1667, 0.3333, 0.3674], ["Si", 0.3333, 0.6667, 0.3674], ["Si", 0.3333, 0.1667, 0.3674], ["Si", 0.5, 0.5, 0.3674], ["Si", 0.6667, 0.8333, 0.3674], ["Si", 0.5, 1.0, 0.3674], ["Si", 0.6667, 0.3333, 0.3674], ["Si", 0.8333, 0.6667, 0.3674], ["Si", 0.8333, 0.1667, 0.3674], ["C", 0.1667, 0.6667, 0.354], ["C", 0.3333, 0.0, 0.354], ["C", 0.1667, 0.1667, 0.354], ["C", 0.3333, 0.5, 0.354], ["C", 0.5, 0.8333, 0.354], ["C", 0.5, 0.3333, 0.354], ["C", 0.6667, 0.6667, 0.354], ["C", 0.8333, 0.0, 0.354], ["C", 0.6667, 0.1667, 0.354], ["C", 0.8333, 0.5, 0.354], ["C", 0.0, 0.8333, 0.354], ["C", 0.0, 0.3333, 0.354], ["H", 0.1667, 0.6667, 0.3314], ["H", 0.3333, 0.0, 0.3314], ["H", 0.1667, 0.1667, 0.3314], ["H", 0.3333, 0.5, 0.3314], ["H", 0.5, 0.8333, 0.3314], ["H", 0.5, 0.3333, 0.3314], ["H", 0.6667, 0.6667, 0.3314], ["H", 0.8333, 0.0, 0.3314], ["H", 0.6667, 0.1667, 0.3314], ["H", 0.8333, 0.5, 0.3314], ["H", 0.0, 0.8333, 0.3314], ["H", 0.0, 0.3333, 0.3314], ["Si", 0.9939, 0.4951, 0.9987], ["Si", 0.1687, 0.8324, 0.9994], ["Si", 0.0023, 0.0029, 0.0089], ["Si", 0.1622, 0.3317, 0.998], ["Si", 0.3368, 0.6677, 0.9949], ["Si", 0.3325, 0.1645, 0.0019], ["Si", 0.5029, 0.4993, 0.9986], ["Si", 0.6695, 0.8314, 0.9987], ["Si", 0.5054, 0.9979, 0.9996], ["Si", 0.6597, 0.3222, 0.0002], ["Si", 0.8357, 0.6728, 0.0002], ["Si", 0.8311, 0.163, 0.9999], ["C", 0.1655, 0.6634, 0.0112], ["C", 0.3348, 0.9978, 0.0132], ["C", 0.1684, 0.1691, 0.0145], ["C", 0.3343, 0.4997, 0.011], ["C", 0.502, 0.8305, 0.0122], ["C", 0.4985, 0.3321, 0.0135], ["C", 0.6673, 0.6656, 0.0131], ["C", 0.8328, 0.9977, 0.014], ["C", 0.6672, 0.1634, 0.0143], ["C", 0.8297, 0.4994, 0.0119], ["C", 0.0035, 0.8349, 0.0138], ["C", 0.9974, 0.3324, 0.013], ["Si", 0.1674, 0.6657, 0.0521], ["Si", 0.3342, 0.9991, 0.0532], ["Si", 0.1676, 0.1681, 0.0546], ["Si", 0.3336, 0.5008, 0.0519], ["Si", 0.4998, 0.8317, 0.0523], ["Si", 0.5, 0.3335, 0.0533], ["Si", 0.6655, 0.6656, 0.053], ["Si", 0.8322, 0.9995, 0.0543], ["Si", 0.6668, 0.1663, 0.0535], ["Si", 0.8321, 0.4994, 0.0527], ["Si", 0.0007, 0.833, 0.0544], ["Si", 0.9997, 0.3341, 0.0528], ["C", 0.1667, 0.5, 0.0666], ["C", 0.3333, 0.8333, 0.0666], ["C", 0.1667, 1.0, 0.0666], ["C", 0.3333, 0.3333, 0.0666], ["C", 0.5, 0.6667, 0.0666], ["C", 0.5, 0.1667, 0.0666], ["C", 0.6667, 0.5, 0.0666], ["C", 0.8333, 0.8333, 0.0666], ["C", 0.6667, 1.0, 0.0666], ["C", 0.8333, 0.3333, 0.0666], ["C", 0.0, 0.6667, 0.0666], ["C", 0.0, 0.1667, 0.0666], ["Si", 0.1667, 0.5, 0.1067], ["Si", 0.3333, 0.8333, 0.1067], ["Si", 0.1667, 1.0, 0.1067], ["Si", 0.3333, 0.3333, 0.1067], ["Si", 0.5, 0.6667, 0.1067], ["Si", 0.5, 0.1667, 0.1067], ["Si", 0.6667, 0.5, 0.1067], ["Si", 0.8333, 0.8333, 0.1067], ["Si", 0.6667, 1.0, 0.1067], ["Si", 0.8333, 0.3333, 0.1067], ["Si", 0.0, 0.6667, 0.1067], ["Si", 0.0, 0.1667, 0.1067], ["C", 0.1667, 0.6667, 0.1201], ["C", 0.3333, 0.0, 0.1201], ["C", 0.1667, 0.1667, 0.1201], ["C", 0.3333, 0.5, 0.1201], ["C", 0.5, 0.8333, 0.1201], ["C", 0.5, 0.3333, 0.1201], ["C", 0.6667, 0.6667, 0.1201], ["C", 0.8333, 0.0, 0.1201], ["C", 0.6667, 0.1667, 0.1201], ["C", 0.8333, 0.5, 0.1201], ["C", 0.0, 0.8333, 0.1201], ["C", 0.0, 0.3333, 0.1201], ["Si", 0.1667, 0.6667, 0.1601], ["Si", 0.3333, 0.0, 0.1601], ["Si", 0.1667, 0.1667, 0.1601], ["Si", 0.3333, 0.5, 0.1601], ["Si", 0.5, 0.8333, 0.1601], ["Si", 0.5, 0.3333, 0.1601], ["Si", 0.6667, 0.6667, 0.1601], ["Si", 0.8333, 0.0, 0.1601], ["Si", 0.6667, 0.1667, 0.1601], ["Si", 0.8333, 0.5, 0.1601], ["Si", 0.0, 0.8333, 0.1601], ["Si", 0.0, 0.3333, 0.1601], ["C", 1.0, 0.5, 0.1734], ["C", 0.1667, 0.8333, 0.1734], ["C", 0.0, 0.0, 0.1734], ["C", 0.1667, 0.3333, 0.1734], ["C", 0.3333, 0.6667, 0.1734], ["C", 0.3333, 0.1667, 0.1734], ["C", 0.5, 0.5, 0.1734], ["C", 0.6667, 0.8333, 0.1734], ["C", 0.5, 1.0, 0.1734], ["C", 0.6667, 0.3333, 0.1734], ["C", 0.8333, 0.6667, 0.1734], ["C", 0.8333, 0.1667, 0.1734], ["Si", 1.0, 0.5, 0.2135], ["Si", 0.1667, 0.8333, 0.2135], ["Si", 0.0, 0.0, 0.2135], ["Si", 0.1667, 0.3333, 0.2135], ["Si", 0.3333, 0.6667, 0.2135], ["Si", 0.3333, 0.1667, 0.2135], ["Si", 0.5, 0.5, 0.2135], ["Si", 0.6667, 0.8333, 0.2135], ["Si", 0.5, 1.0, 0.2135], ["Si", 0.6667, 0.3333, 0.2135], ["Si", 0.8333, 0.6667, 0.2135], ["Si", 0.8333, 0.1667, 0.2135], ["C", 0.1667, 0.6667, 0.2269], ["C", 0.3333, 0.0, 0.2269], ["C", 0.1667, 0.1667, 0.2269], ["C", 0.3333, 0.5, 0.2269], ["C", 0.5, 0.8333, 0.2269], ["C", 0.5, 0.3333, 0.2269], ["C", 0.6667, 0.6667, 0.2269], ["C", 0.8333, 0.0, 0.2269], ["C", 0.6667, 0.1667, 0.2269], ["C", 0.8333, 0.5, 0.2269], ["C", 0.0, 0.8333, 0.2269], ["C", 0.0, 0.3333, 0.2269], ["H", 0.1667, 0.6667, 0.2495], ["H", 0.3333, 0.0, 0.2495], ["H", 0.1667, 0.1667, 0.2495], ["H", 0.3333, 0.5, 0.2495], ["H", 0.5, 0.8333, 0.2495], ["H", 0.5, 0.3333, 0.2495], ["H", 0.6667, 0.6667, 0.2495], ["H", 0.8333, 0.0, 0.2495], ["H", 0.6667, 0.1667, 0.2495], ["H", 0.8333, 0.5, 0.2495], ["H", 0.0, 0.8333, 0.2495], ["H", 0.0, 0.3333, 0.2495], ["O", 0.3333, 0.674, 0.6153], ["Y", 0.3699, 0.469, 0.7071], ["O", 0.5089, 0.0053, 0.6151], ["Y", 0.3807, 0.0444, 0.6434], ["O", 0.5426, 0.3959, 0.7941], ["Y", 0.504, 0.6916, 0.6442], ["N", 0.0833, 0.4716, 0.9034], ["O", 0.341, 0.8541, 0.6712], ["N", 0.3944, 0.4836, 0.9025], ["O", 0.6657, 0.617, 0.8478], ["O", 0.5158, 0.0596, 0.725], ["O", 0.0306, 0.4693, 0.682], ["Y", 0.7289, 0.7859, 0.7033], ["O", 0.2711, 0.9697, 0.8447], ["O", 0.3307, 0.1723, 0.6139], ["N", 0.146, 0.3094, 0.9629], ["Y", 0.8551, 0.0561, 0.8744], ["Y", 0.1788, 0.6389, 0.651], ["N", 0.0798, 0.1661, 0.9035], ["O", 0.6669, 0.8369, 0.6142], ["O", 0.1627, 0.8359, 0.9645], ["Zr", 0.3483, 0.6541, 0.7611], ["N", 0.2893, 0.2613, 0.8536], ["O", 0.9165, 0.9031, 0.8458], ["O", 0.8088, 0.3307, 0.7287], ["Zr", 0.8473, 0.7233, 0.881], ["O", 0.1622, 0.9738, 0.7892], ["O", 0.8046, 0.6614, 0.7294], ["Y", 0.4192, 0.9188, 0.8217], ["O", 0.2851, 0.7605, 0.7899], ["O", 0.5199, 0.679, 0.7863], ["N", 0.8204, 0.6564, 0.6206], ["O", 0.6738, 0.3382, 0.6169], ["Zr", 0.0887, 0.0409, 0.6976], ["Y", 0.9277, 0.5739, 0.7065], ["Zr", 0.6535, 0.4856, 0.6443], ["O", 0.5065, 0.9984, 0.9655], ["O", 0.5203, 0.5013, 0.9628], ["Zr", 0.9996, 0.8304, 0.6404], ["O", 0.5083, 0.699, 0.7282], ["Y", 0.8074, 0.0065, 0.6445], ["Zr", 0.1787, 0.3557, 0.8789], ["O", 0.0314, 0.7217, 0.6715], ["O", 0.6919, 0.8309, 0.9646], ["N", 0.056, 0.8632, 0.9026], ["O", 0.0139, 0.5099, 0.6165], ["Y", 0.0408, 0.8204, 0.8228], ["O", 0.3136, 0.5349, 0.6676], ["Y", 0.5293, 0.6858, 0.9328], ["Y", 0.7442, 0.4959, 0.944], ["Y", 0.7012, 0.1685, 0.7682], ["O", 0.2966, 0.7678, 0.7329], ["O", 0.643, 0.303, 0.9662], ["Zr", 0.2072, 0.0635, 0.8802], ["O", 0.7595, 0.4367, 0.6754], ["O", 0.7776, 0.1912, 0.898], ["N", 0.7638, 0.8319, 0.9041], ["Y", 0.3029, 0.9469, 0.7572], ["O", 0.4733, 0.2725, 0.6661], ["N", 0.8173, 0.0526, 0.7876], ["N", 0.3409, 0.6727, 0.9584], ["O", 0.1553, 0.3279, 0.6155], ["Y", 0.3519, 0.0139, 0.9427], ["O", 0.9733, 0.4853, 0.963], ["O", 0.506, 0.3982, 0.7295], ["O", 0.4918, 0.4906, 0.6177], ["O", 0.822, 0.7126, 0.7949], ["Y", 0.8612, 0.3421, 0.645], ["O", 0.8322, 0.1743, 0.6144], ["Y", 0.6245, 0.5679, 0.7625], ["O", 0.4816, 0.0753, 0.7884], ["O", 0.9849, 0.9933, 0.6162], ["Y", 0.3236, 0.2121, 0.8089], ["Y", 0.1476, 0.6435, 0.9358], ["O", 0.1736, 0.8406, 0.6172], ["Y", 0.5747, 0.125, 0.8785], ["N", 0.6182, 0.8746, 0.6768], ["Y", 0.903, 0.423, 0.8745], ["Y", 0.9652, 0.2805, 0.9354], ["Y", 0.9259, 0.9111, 0.9367], ["Y", 0.9991, 0.0208, 0.767], ["O", 0.9054, 0.8983, 0.6723], ["O", 0.9421, 0.6157, 0.8454], ["O", 0.2243, 0.4678, 0.742], ["Y", 0.3153, 0.3184, 0.9374], ["O", 0.6027, 0.5932, 0.6741], ["O", 0.8222, 0.1402, 0.9664], ["O", 0.1812, 0.0392, 0.6605], ["O", 0.1466, 0.2234, 0.7878], ["Zr", 0.4669, 0.8709, 0.7027], ["Y", 0.7033, 0.7993, 0.8183], ["Y", 0.273, 0.2884, 0.6456], ["O", 0.9277, 0.0427, 0.723], ["O", 0.3193, 0.1595, 0.9673], ["Y", 0.5216, 0.4216, 0.8742], ["O", 0.5977, 0.9611, 0.8509], ["N", 0.9905, 0.2811, 0.853], ["Y", 0.5891, 0.2845, 0.7064], ["O", 0.6467, 0.3074, 0.8522], ["N", 0.396, 0.1479, 0.9025], ["O", 0.1752, 0.2563, 0.6924], ["O", 0.8548, 0.1817, 0.6732], ["Y", 0.9779, 0.2821, 0.7094], ["O", 0.8563, 0.7002, 0.9655], ["Y", 0.7432, 0.471, 0.8183], ["O", 0.1643, 0.9958, 0.7311], ["O", 0.8328, 0.3489, 0.7952], ["N", 0.7586, 0.5185, 0.8985], ["Y", 0.9845, 0.269, 0.8072]]}, "definitions": "The barrier for holes is the channel's valence edge less the insulator's, and that for electrons is the insulator's conduction edge less the channel's. By our own rule, the glass's valence edge passes over one filled level for every 20 anions, which in oxides usually puts it 0.2 to 0.7 eV under the highest, and with nitrogen can put it further. Its conduction edge passes over up to as many empty levels that are spread over fewer than ten atoms.", "run_times": ["r²SCAN and HSE06 on the channel's crystal (8 atoms): 8 s on 16 vCPUs (Intel Xeon).", "melt, quench and vibrations of the glass with PET-MAD, 6 runs (98 atoms): 1,208 to 3,097 s each on 4 vCPUs (AMD EPYC).", "r²SCAN relaxation of the glass in the DFT code, 6 runs (98 atoms): 235 to 694 s each on 16 vCPUs (Intel Xeon).", "levels of the glass in the DFT code, once with HSE06 and twice with dielectric-dependent PBE0, 6 runs (98 atoms): 285 to 454 s each on 16 vCPUs (AMD EPYC, Intel Xeon).", "melt and quench of the insulator on the channel with PET-MAD, 10 runs (277 atoms): 900 to 1,096 s each on 16 vCPUs (AMD EPYC, Intel Xeon).", "r²SCAN relaxation of the stack in the DFT code, 10 runs (373 atoms): 287 to 965 s each on 16 vCPUs (Intel Xeon)."]}